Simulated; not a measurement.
{"formula": "Sr3Ni4In4", "space_group": "I-43m", "property": "Bader charges", "method": {"name": "r²SCAN, with Bader's analysis of the density", "program": "our DFT code", "known_error": "In our tests on over 100 crystals, our DFT code's and VASP's mean charges of an element differed by 0.01 e in the median, and by about 0.3 e at most, in perchlorates, where our DFT code's match a calculation with all the electrons."}, "notes": ["A Bader charge is not an oxidation state: in a salt it's usually smaller, and in an alloy it also counts how the atoms share the space.", "Our own script averages the atoms' charges, and gives any maximum of the density on a bond between two like atoms of a non-metal or metalloid to those atoms.", "Electrons between the atoms, as in an electride, count as an atom's unless the density has a maximum there."], "values": {"mean_charges_e": {"Sr": 1.3, "Ni": -0.54, "In": -0.44}, "mean_basin_volumes_Å3": {"Sr": 20.3, "Ni": 17.1, "In": 29.6}}, "structure": {"cell": {"a": 7.915}, "sites": [["Sr", "6b", 0, 0.5, 0.5], ["Ni", "8c", 0.1117, 0.1117, 0.1117], ["In", "8c", 0.298, 0.298, 0.298]], "relaxed_in": "r²SCAN", "starting_structure": "a calculated one, made by putting other elements into a structure from the Materials Project or the Crystallography Open Database and relaxing it with the learned potential PET-OMat"}, "ground_state": {"method": "r²SCAN", "program": "our DFT code", "energy_above_hull_meV_per_atom": 43, "magnetic_order": "none"}, "run_times": {"this_property": ["Our DFT code, r²SCAN single point with Bader charges (11 atoms, 8×8×8 k-mesh): 35 s on 4 vCPUs (AMD EPYC)."]}}